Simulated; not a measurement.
{"formula": "Nb4Au2CN", "space_group": "P-3m1", "property": "optical response and colour of a metal", "method": {"name": "r²SCAN", "program": "dft", "known_error": "In our tests on 21 metals, its reflectance near 633 nm missed the measured one by 4 percentage points in the median, but by 19 to 28 in copper, TiN and AuAl₂, and in an earlier test by 38 in VN."}, "notes": ["The spectrum is that of independent particles, without local fields or spin–orbit coupling. The free electrons' damping isn't calculated, but taken as 0.1 eV. The transitions between bands are smeared by 0.1 eV, and their lifetimes, which would smooth peaks and dips, are left out.", "A reflectance is a flat surface's at normal incidence, and the colour is that of its mirror reflection in daylight. They and ε are means over polarisations. The film is free-standing and has that mean ε, and the sunlight is AM1.5G. The sphere is far smaller than the wavelength, and a value for a range is a mean over photon energy. The dip is the lowest clear local minimum from 390 to 750 nm, and its place is only rough.", "r²SCAN puts the filled d bands of Au too high, so any transitions from them begin too low, in a true metal by some tenths of an eV.", "The lowest plasmon is taken as the first energy at which ε₁ rises through zero with an ε₂ under 2, or under 5 if that zero is sharp. The strongest peak of energy loss can lie far higher. Over 8 eV ε₁ often grazes zero, so the plasmon can be many eV wide, and another zero could have counted. Its energy hasn't been tested against measurement."], "values": {"unscreened_plasma_energy_of_free_electrons_eV": 4.48, "least_unscreened_plasma_energy_over_polarisations_eV": 3.94, "polarisation_of_plasmon_and_onset": "across c", "lowest_plasmon_eV": 15.78, "interband_onset_eV": null, "reflectance_percent": {"450 nm": 56, "550 nm": 54, "633 nm": 54, "650 nm": 54}, "permittivity_at_633_nm": {"ε1": 4.1, "ε2": 24}, "dip_in_reflectance": {"wavelength_nm": 520, "reflectance_percent": 53}, "interband_ε2": {"0.5 eV": 46, "0.75 eV": 26, "1 eV": 24, "1.25 eV": 27, "1.5 eV": 31, "2 eV": 24, "3 eV": 18, "5 eV": 8.9}, "colour_CIELAB": {"L*": 78, "a*": 2, "b*": -2, "C*": 2}, "sunlight_absorbed_by_an_opaque_piece_percent": 42, "daylight_through_a_10_nm_film_percent": 19, "width_of_hyperbolic_range_eV": 0.0, "absorption_of_a_small_sphere_in_water_um2_per_um3": {"400 to 700 nm": 11, "700 to 1350 nm": 4.8}, "mean_interband_ε2_from_800_to_2500_nm": 28}, "structure": {"cell": {"a": 3.175, "c": 13.621}, "sites": [["Nb", "2d", "1/3", "2/3", 0.0867], ["Nb", "2d", "1/3", "2/3", 0.4171], ["Au", "2d", "1/3", "2/3", 0.7471], ["C", "1a", 0, 0, 0], ["N", "1b", 0, 0, 0.5]], "relaxed_in": "r²SCAN", "starting_structure": "a calculated one from the Open Quantum Materials Database"}, "ground_state": {"method": "r²SCAN", "program": "dft", "energy_above_hull_meV_per_atom": 62, "magnetic_order": "none"}, "notes_on_the_results": {"notes": ["The free electrons' plasma energy is 4.48 eV (4.7 across c and 3.9 along c). The plasmon is given for light polarised across c, where the crystal conducts best. That polarisation's ε₁ first rises through zero at 0.91 eV, but with an ε₂ of 29 that is too damped to count as a plasmon. The lowest zero that is sharp, or has little loss, is the plasmon at 15.78 eV.", "Up to 8 eV, the mean ε₂ of the transitions between bands has local peaks of 31 at 1.5 eV and 11 at 5.6 eV. For light polarised across c, the ε₂ of the transitions between bands is already over 1 at 0.3 eV, the lowest energy that is looked at, so no onset is given. A clear window, in which it stays under 1 just above the plasmon, is looked for only where the plasmon lies under 5 eV.", "Between 0.5 and 5 eV, a small sphere of it in water absorbs with its most prominent peak at 4.68 eV, where its cross-section for each volume is 54 μm² per μm³ and ε is −1.2 + 7.0i for the polarisation that absorbs most. The sphere's plasmon needs ε₁ near −3.5 and a small ε₂.", "From 3.64 eV to 4.78 eV, ε₁ is negative for one polarisation and positive for another, and that is the widest of several such stretches. But to count as hyperbolic it has to be larger in size than ε₂ in both, and no such range is 0.05 eV wide. Within that stretch it comes nearest at 4.20 eV, where ε is −3.3 + 10i across c and 4.0 + 9.0i along c."]}, "run_times": {"this_property": ["r²SCAN single point with independent-particle optics (8 atoms, 784 k-points, 109 bands, k·p interpolation between the k-points): 82 s on 4 vCPUs (AMD EPYC)."]}}